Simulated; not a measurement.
{"formula": "I2BrCl", "space_group": "Cmc2_1", "property": "band gap", "method": {"name": "HSE06, without phonons or spin–orbit coupling, but for the values that name the coupling", "program": "dft", "known_error": "In our tests on 150 semiconductors to which it gave 1 to 4 eV, HSE06 missed the measured gap by 0.3 eV on average, and was up to about 1 eV too narrow in ionic ones."}, "notes": ["HSE06's band edges were sought on its k-mesh, at points where the ground state's bands lie at or near their edges, and where its own levels pointed to a narrower gap. So a place that symmetry doesn't fix is usually taken from those bands, and is only rough.", "The change that spin–orbit coupling makes to the gap is from HSE06 made self-consistent with it.", "In our tests on 16 gaps under 4 eV, HSE06 with the coupling was 0.2 eV narrower than measured on average, and it can be 1 eV narrower in an ionic crystal.", "Coordinates of k are in the reciprocal axes of the conventional cell."], "caution": "The crystal's structure or ground state is in some doubt; see the notes after the results.", "structure": {"cell": {"a": 7.145, "b": 8.665, "c": 9.933}, "sites": [["I", "4a", 0, 0.1913, 0], ["I", "4a", 0, 0.1631, 0.2897], ["Br", "4a", 0, 0.1612, 0.7255], ["Cl", "4a", 0, 0.4334, 0.3467]], "relaxed_in": "r²SCAN+rVV10", "starting_structure": "a calculated one, made by putting other elements into a structure from the Materials Project or the Crystallography Open Database and relaxing it with the learned potential PET-OMat"}, "values": {"band_gap_eV": 2.62, "gap_type": "indirect", "valence_top_at": "near k = (0.83, 0, 0)", "conduction_bottom_at": "near k = (0.04, 0.29, 0.39)", "least_direct_gap_eV": 2.81, "least_direct_gap_at": "zone-boundary point k = (0, 1, 0.5)", "band_gap_with_spin_orbit_eV": 2.4, "least_direct_gap_with_spin_orbit_eV": 2.72}, "ground_state": {"method": "r²SCAN+rVV10", "program": "dft", "energy_above_hull_meV_per_atom": 38, "band_gap_eV": 1.91, "band_gap_with_spin_orbit_eV": 1.74, "magnetic_order": "none"}, "notes_on_the_results": {"notes": ["The remaining notes are on the crystal's structure and ground state.", "The crystal's relaxation moved far from the starting structure."]}, "run_times": {"this_property": ["HSE06 single point with band energies, 2 runs (8 atoms): 12 s (16 k-points, bands at 5 k-points) and 20 s (32 k-points, bands at 2 k-points) on 16 vCPUs.", "HSE06+SOC single point with band energies (8 atoms, 16 k-points, bands at 5 k-points): 2.0 min on 16 vCPUs (Intel Xeon).", "Together these used 41 vCPU-minutes."]}}